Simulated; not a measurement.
{"formula": "SrCuZrS3", "space_group": "Cmcm", "property": "magnetic ordering temperature, exchange couplings and magnons", "method": {"name": "r²SCAN linear response, with a classical Monte Carlo", "program": "The DFT code and UppASD 6.0.2"}, "notes": ["The spins are turned slightly, with all the electrons free to relax, and the energy is mapped on E = −Σ J e·e over pairs of unit vectors, so a positive J favours parallel spins.", "The model leaves out anisotropy, which can hold a collinear order against a small gain.", "The Curie–Weiss temperature is much rougher than an ordering temperature, and can have the wrong sign where couplings compete.", "A coupling's neighbours are the number of such pairs that an atom of its first site has, on average."], "caution": "Some of these results are doubtful; see the notes after them.", "structure": {"cell": {"a": 3.787, "b": 13.066, "c": 9.789}, "sites": [["Sr", "4c", 0, 0.2462, 0.25], ["Cu", "4c", 0, 0.5277, 0.25], ["Zr", "4a", 0, 0, 0], ["S", "4c", 0, 0.9242, 0.25], ["S", "8f", 0, 0.3667, 0.5625]], "relaxed_in": "r²SCAN", "starting_structure": "a calculated one from the Alexandria database"}, "values": {"curie_temperature_K": null, "mean_field_temperature_K": null, "curie_weiss_temperature_K": 0.34, "model_keeps_the_order": false, "magnon_bandwidth_meV": null, "mean_spins_with_what_they_induce_μB": {"Zr": 0.47}, "chief_couplings": [{"pair": "Zr–Zr", "distance_Å": 3.79, "neighbours": 2, "J_meV": 1.1}, {"pair": "Zr–Zr", "distance_Å": 4.89, "neighbours": 2, "J_meV": 0.44}, {"pair": "Zr–Zr", "distance_Å": 6.19, "neighbours": 4, "J_meV": 0.48}, {"pair": "Zr–Zr", "distance_Å": 7.57, "neighbours": 2, "J_meV": -4.94}, {"pair": "Zr–Zr", "distance_Å": 11.36, "neighbours": 2, "J_meV": 4.29}, {"pair": "Zr–Zr", "distance_Å": 11.5, "neighbours": 4, "J_meV": -0.23}, {"pair": "Zr–Zr", "distance_Å": 12.37, "neighbours": 4, "J_meV": -1.06}, {"pair": "Zr–Zr", "distance_Å": 12.37, "neighbours": 4, "J_meV": -0.18}, {"pair": "Zr–Zr", "distance_Å": 15.15, "neighbours": 2, "J_meV": -1.31}]}, "ground_state": {"method": "r²SCAN", "program": "dft", "energy_above_hull_meV_per_atom": 105, "magnetic_order": "ferromagnetic", "kind_of_order_is_decided_in_this_method": false}, "notes_on_the_results": {"notes": ["No d or f shell in it has a moment of over 0.25 μB, so the model takes the atoms with the largest moments for its spins. Such moments needn't act as rigid spins, so its temperatures may be far off.", "In this calculation it is a metal.", "All of one atom's couplings add up to: Zr +0.09 meV. The model fades them out between 12 and 24 Å, and each sum is of the faded ones, though the chief couplings are given whole. Couplings that aren't listed change these sums markedly.", "Cooled in UppASD, the model ends in a spiral or canted state, 12 meV per spin below this order. That gain is 99.6% of the cooled state's energy. In that state the Zr–Zr pairs at 7.57 Å that are parallel in this order have a mean cosine of −0.50, and the Zr–Zr pairs at 12.37 Å that are parallel in this order have a mean cosine of −0.75.", "In a classical Monte Carlo (UppASD) the cooled state orders at 70 K, against 94 K in mean field. Since that state isn't the collinear order that was calculated, neither of its temperatures is given as a value. Couplings from small turns may not hold so far from the calculated order, so they suggest only that turning some spins would lower it. In one direction its order has next to no stiffness, since its layers or chains are hardly coupled or since couplings cancel, and a lone layer or chain of such spins never quite orders. So the Monte Carlo's figure is only an estimate: the temperature at which the order spreads across the finite sample that was simulated, or across one of its layers. Whether and where the real crystal orders would depend on its anisotropy and on quantum fluctuations, which are left out.", "The response is on a k-mesh of 540 points, with a smearing of 0.1 eV.", "A metal's distant couplings converge slowly. In our test on 142 metals of up to 16 atoms, by the force theorem, a k-mesh 1.5 times as fine, with the couplings faded out by 36 Å, changed the mean-field temperature by a median 1%. It changed those stiffnesses and magnon speeds that we would give as values by a median 3%, and one in ten by over 14%, and it reversed the order's stability against small turns in 9 of the metals.", "The remaining notes are on the crystal's structure and ground state.", "The magnetic order is undecided, since the lowest states are too close to rank with confidence. DFT often gives a metal weak moments that the real one lacks, so this one's may not be real."]}, "run_times": {"this_property": ["r²SCAN single point (12 atoms, 80 k-points, spin-polarised, light settings): 14 s on 4 vCPUs (AMD EPYC).", "r²SCAN single point with exchange couplings (12 atoms, 540 k-points, spin-polarised): 15 min on 16 vCPUs (Intel Xeon).", "UppASD, classical Heisenberg Monte Carlo temperature scan with the model's ground state (2 spins and 486 couplings per cell, supercells of some thousands of spins): 6.1 min on 2 vCPUs (AMD EPYC).", "Together these used 4.3 vCPU-hours."]}}